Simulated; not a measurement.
{"formula": "Sc2Co12Si7", "space_group": "P-6", "property": "Bader charges", "method": {"name": "r²SCAN, with Bader's analysis of the density", "program": "our DFT code", "known_error": "In our tests on over 100 crystals, our DFT code's and VASP's mean charges of an element differed by 0.01 e in the median, and by about 0.3 e at most, in perchlorates, where our DFT code's match a calculation with all the electrons."}, "notes": ["Sites are numbered by element in the order of the structure's list, and are given only where an element's atoms differ by 0.05 e or more.", "A Bader charge is not an oxidation state: in a salt it's usually smaller, and in an alloy it also counts how the atoms share the space.", "Our own script averages the atoms' charges, and gives any maximum of the density on a bond between two like atoms of a non-metal or metalloid to those atoms.", "Electrons between the atoms, as in an electride, count as an atom's unless the density has a maximum there.", "The remaining notes are on the crystal's structure and ground state.", "r²SCAN puts the magnetic metals Cr, Fe and Co too low in energy beside many of their compounds, so one that has been made can seem unstable, most of all where that element is among its competing phases.", "r²SCAN can give a metal moments that are too large, or that the real one lacks, and can choose the wrong order."], "caution": "The crystal's structure or ground state is in some doubt; see the notes after the results.", "structure": {"cell": {"a": 8.952, "c": 3.593}, "sites": [["Sc", "1a", 0, 0, 0], ["Sc", "1d", "1/3", "2/3", 0.5], ["Co", "3j", 0.1021, 0.3885, 0], ["Co", "3j", 0.3867, 0.2069, 0], ["Co", "3k", 0.0491, 0.7654, 0.5], ["Co", "3k", 0.5497, 0.1182, 0.5], ["Si", "1e", "2/3", "1/3", 0], ["Si", "3j", 0.0704, 0.6199, 0], ["Si", "3k", 0.2607, 0.0414, 0.5]], "relaxed_in": "r²SCAN", "starting_structure": "a guess, made by putting other elements into a known structure and scaling its cell"}, "values": {"mean_charges_e": {"Sc": 1.65, "Co": -0.44, "Si": 0.29}, "charges_of_unlike_sites_e": {"Co1": -0.58, "Co2": -0.68, "Co3": -0.56, "Co4": 0.05, "Si1": 0.61, "Si2": 0.24, "Si3": 0.24}, "mean_basin_volumes_Å3": {"Sc": 10.3, "Co": 12.2, "Si": 11.7}}, "ground_state": {"method": "r²SCAN", "program": "our DFT code", "energy_above_hull_meV_per_atom": 14, "magnetic_order": "antiferromagnetic", "kind_of_order_is_decided_in_this_method": false}, "notes_on_the_results": {"notes": ["The remaining notes are on the crystal's structure and ground state.", "The magnetic order is undecided, since the lowest states are too close to rank with confidence."]}, "run_times": {"this_property": ["Our DFT code, r²SCAN single point with Bader charges (42 atoms, 252 k-points, spin-polarised): 13 min on 16 vCPUs (AMD EPYC)."]}}